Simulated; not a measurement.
{"series": "Fluorite oxides with 2 La on cation sites and 1 anion vacancy, in a cell of 32 formula units, as a (111) film at -3% strain", "what_changes": "the host", "about": "These values are gathered from the members' own records, and the series may have further members that aren't given here. A pair of members is compared in the methods that have both. The methods disagree on it if two put it in opposite orders, each by more than any stated margin, and it's otherwise too close to tell if one is within that margin. Signs are counted likewise. A percentage is null where the mean size is within the margin. Agreement between methods doesn't show that they're right.", "quantities": [{"quantity": "the monoclinic (P2₁/c) phase's energy over that of the polar phase in the film's named orientation, in meV per formula unit"}, {"quantity": "the tetragonal (P4₂/nmc) phase's energy over that of the polar phase in the film's named orientation, in meV per formula unit"}, {"quantity": "the best-oriented polar phase's energy over that of the polar phase in the film's named orientation, in meV per formula unit"}, {"quantity": "the polar phase's gap, in eV", "methods_and_checks": ["DFT, from structures that the learned potential PET-MAD proposed. Each semilocal functional has its own relaxations, and any other method is a single point on those of r²SCAN+rVV10. A film is a bulk cell, strained from its own composition's stress-free polar phase. The gap counts a defect's level. The nearest checks against measurements follow. The HSE06 gap, against a film of Hf0.5Zr0.5O2: 6% too high on 1 value (mark 10%). This met our marks."], "members": [{"member": "Hf0.5Zr0.5O2", "r²SCAN+rVV10": 4.13, "r²SCAN": 4.22, "PBEsol": 3.71, "LDA": 3.68, "HSE06": 5.24}, {"member": "HfO2", "r²SCAN+rVV10": 4.12, "r²SCAN": 4.21, "PBEsol": 3.69, "LDA": 3.64, "HSE06": 5.23}, {"member": "ZrO2", "note": "The polar phase isn't kept in PBEsol and LDA.", "r²SCAN+rVV10": 3.98, "r²SCAN": 4.06, "HSE06": 5.08}], "agreement": {"margin": 0.03, "all methods": {"on_each_member's_sign": {"agree": 3, "disagree": 0}, "on_each_pair's_order": {"agree": 2, "disagree": 0, "too_close_to_tell": 1}}, "r²SCAN against r²SCAN+rVV10": {"on_each_member's_sign": {"agree": 3, "disagree": 0}, "on_each_pair's_order": {"agree": 2, "disagree": 0, "too_close_to_tell": 1}, "mean_difference": 0.0867, "mean_absolute_difference_as_percent_of_the_mean_size": 2.1, "mean_absolute_difference_in_changes_between_members_as_percent_of_their_mean_size": 6.7}, "HSE06 against r²SCAN+rVV10": {"on_each_member's_sign": {"agree": 3, "disagree": 0}, "on_each_pair's_order": {"agree": 2, "disagree": 0, "too_close_to_tell": 1}, "mean_difference": 1.11, "mean_absolute_difference_as_percent_of_the_mean_size": 27.1, "mean_absolute_difference_in_changes_between_members_as_percent_of_their_mean_size": 6.7}, "PBEsol against r²SCAN+rVV10": {"on_each_member's_sign": {"agree": 2, "disagree": 0}, "on_each_pair's_order": {"agree": 0, "disagree": 0, "too_close_to_tell": 1}, "mean_difference": -0.425, "mean_absolute_difference_in_changes_between_members_as_percent_of_their_mean_size": null}, "LDA against r²SCAN+rVV10": {"on_each_member's_sign": {"agree": 2, "disagree": 0}, "on_each_pair's_order": {"agree": 0, "disagree": 0, "too_close_to_tell": 1}, "mean_difference": -0.465, "mean_absolute_difference_as_percent_of_the_mean_size": 11.3, "mean_absolute_difference_in_changes_between_members_as_percent_of_their_mean_size": null}}}, {"quantity": "the barrier to uniform reversal across the cation planes, in meV per formula unit"}, {"quantity": "the barrier on the lowest free path found, in meV per formula unit"}, {"quantity": "the polarisation that reverses across the cation planes, in μC/cm²", "methods_and_checks": ["DFT, from structures that the learned potential PET-MAD proposed. Each semilocal functional has its own relaxations, and any other method is a single point on those of r²SCAN+rVV10. A film is a bulk cell, strained from its own composition's stress-free polar phase. The nearest checks against measurements follow, for r²SCAN+rVV10. The polarisation by the tetragonal route, against spontaneous ones inferred from Y-doped HfO2 films: 12% off on 3 values (mark 20%). This met our marks. That polarisation, against √3 times the remanent one of (111) HfO2 films with Ce, Y or Zr: 2.1 times as large on 5 values (mark 20%); the changes are 46% off; 2 of 2 go the right way. This missed our marks. A remanent value counts only the part of a film that is polar and switches."], "members": [{"member": "Hf0.5Zr0.5O2", "r²SCAN+rVV10": 62.2, "r²SCAN": 64.2, "PBEsol": 63.4, "LDA": 63.5}, {"member": "HfO2", "r²SCAN+rVV10": 63.0, "r²SCAN": 65.8, "PBEsol": 63.9, "LDA": 63.5}, {"member": "ZrO2", "note": "The polar phase isn't kept in PBEsol and LDA.", "r²SCAN+rVV10": 62.2, "r²SCAN": 65.0}], "agreement": {"margin": 0.3, "all methods": {"on_each_member's_sign": {"agree": 3, "disagree": 0}, "on_each_pair's_order": {"agree": 1, "disagree": 0, "too_close_to_tell": 2}}, "r²SCAN against r²SCAN+rVV10": {"on_each_member's_sign": {"agree": 3, "disagree": 0}, "on_each_pair's_order": {"agree": 2, "disagree": 0, "too_close_to_tell": 1}, "mean_difference": 2.53, "mean_absolute_difference_as_percent_of_the_mean_size": 4.1, "mean_absolute_difference_in_changes_between_members_as_percent_of_their_mean_size": 100.0}, "PBEsol against r²SCAN+rVV10": {"on_each_member's_sign": {"agree": 2, "disagree": 0}, "on_each_pair's_order": {"agree": 1, "disagree": 0}, "mean_difference": 1.05, "mean_absolute_difference_as_percent_of_the_mean_size": 1.7, "mean_absolute_difference_in_changes_between_members_as_percent_of_their_mean_size": 37.5}, "LDA against r²SCAN+rVV10": {"on_each_member's_sign": {"agree": 2, "disagree": 0}, "on_each_pair's_order": {"agree": 0, "disagree": 0, "too_close_to_tell": 1}, "mean_difference": 0.9, "mean_absolute_difference_as_percent_of_the_mean_size": 1.4, "mean_absolute_difference_in_changes_between_members_as_percent_of_their_mean_size": 100.0}}}]}